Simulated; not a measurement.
{"formula": "K3Ho2ScTe6", "space_group": "C2/m", "property": "relaxed structure and formation energy", "method": {"name": "r²SCAN+rVV10", "program": "our DFT code"}, "notes": ["A learned potential took the relaxation's first steps, and DFT finished it. No distortion of lower symmetry was looked for, except any that an order of spins or orbitals brings, so the crystal may be unstable against one.", "The values with spin–orbit coupling rest on a further run, with no atom moved. All the others leave it out. In our tests on six compounds, our DFT code and VASP differed by 0.01 eV per atom on average in the coupling's effect on the formation energy.", "The hull is built from a list of measured and predicted phases of these elements, in the same method. Most of those were relaxed by a learned potential and then loosely by DFT, which in a few left the potential's cell as it was.", "A label such as K1 counts that element's sites, in the structure's order.", "The formation energy is relative to bcc K, hcp Ho (taken without spin, though weak 5d moments would lower that metal by about 20 meV per atom in r²SCAN with 4f frozen), hcp Sc (ferromagnetic in r²SCAN+rVV10, unlike the real metal; the moments lower that metal by about 40 meV per Sc atom) and trigonal Te.", "Our list of phases has no other structure of this formula, so none was compared.", "Ho is calculated as trivalent, with its 4f electrons held in the core, so their moment and levels are left out. Its PAW file is pslibrary's, regenerated with an added f projector that was set by agreement with VASP.", "Holding 4f in the core leaves false steps in formation energy from one lanthanide to the next. The energy above the hull mostly cancels these steps. A frozen 4f shell overstates the lanthanides' contraction. In our r²SCAN tests against measured cells, insulators' volumes were typically 2% too large with Pr or Nd and 1 to 2% too small with Dy to Tm, against 0.5% too large with Y, La or Lu.", "The gap in r²SCAN+rVV10 is typically 20 to 30% too narrow, by our tests.", "With spin–orbit coupling a gap in r²SCAN+rVV10 is usually too narrow, so it needn't be nearer the real one than the gap without.", "Its values with spin–orbit coupling are our DFT code's without it, plus the changes that VASP finds in r²SCAN, since our DFT code can't add it with our PAW files that hold 4f electrons in the core."], "structure": {"cell": {"a": 7.595, "b": 13.154, "c": 8.474, "beta": 107.41}, "sites": [["K", "2a", 0, 0, 0], ["K", "4g", 0, 0.3301, 0], ["Ho", "4h", 0, 0.1662, 0.5], ["Sc", "2d", 0, 0.5, 0.5], ["Te", "4i", 0.2458, 0, 0.7079], ["Te", "8j", 0.2308, 0.338, 0.7067]], "relaxed_in": "r²SCAN+rVV10", "before_relaxation": {"source": "a calculated one from the Alexandria database", "space_group": "C2/m", "cell": {"a": 7.664, "b": 13.277, "c": 8.613, "beta": 107.27}, "sites": [["K", "2a", 0, 0, 0], ["K", "4g", 0, 0.3304, 0], ["Ho", "4h", 0, 0.1662, 0.5], ["Sc", "2d", 0, 0.5, 0.5], ["Te", "4i", 0.2453, 0, 0.7049], ["Te", "8j", 0.2295, 0.3383, 0.704]]}}, "values": {"formation_energy_eV_per_atom": -1.589, "energy_above_hull_meV_per_atom": 4, "band_gap_eV": 1.37, "gap_is_direct": false, "least_direct_gap_eV": 1.91, "density_g_per_cm3": 5.17, "volume_Å3_per_atom": 33.66, "magnetic_order_without_4f_moments": "none", "formation_energy_with_spin_orbit_eV_per_atom": -1.576, "band_gap_with_spin_orbit_eV": 1.07, "least_direct_gap_with_spin_orbit_eV": 1.62, "dimensions_of_bonding": 3, "is_polar": false, "nearest_neighbours_Å": {"Sc–Te": 2.97, "Ho–Te": 3.07, "K–Te": 3.44}, "neighbours": {"K1": "6 Te (4 at 3.44 and 2 at 3.52 Å) [KTe₆ octahedron, angles 76 to 104°]", "K2": "6 Te (2 at 3.44, 2 at 3.46 and 2 at 3.49 Å) [KTe₆ octahedron, angles 76 to 103°]", "Ho": "6 Te at 3.07 Å [HoTe₆ octahedron, angles 85 to 93°]", "Sc": "6 Te (4 at 2.97 and 2 at 2.98 Å) [ScTe₆ octahedron]", "Te1": "1 Sc at 2.98 Å, 2 Ho at 3.07 Å and 3 K (2 at 3.46 and 1 at 3.52 Å)", "Te2": "1 Sc at 2.97 Å, 2 Ho at 3.07 Å and 3 K (2 at 3.44 and 1 at 3.49 Å)"}, "lowest_mixture_of_other_formulas": [{"formula": "KHoTe2", "space_group": "R-3m", "share_of_atoms": 0.667, "formation_energy_eV_per_atom": -1.648, "structure_is_by_analogy": true}, {"formula": "KScTe2", "space_group": "R-3m", "share_of_atoms": 0.333, "formation_energy_eV_per_atom": -1.485, "structure_is_by_analogy": true}], "energy_above_that_mixture_meV_per_atom": 4}, "notes_on_the_results": {"notes": ["Through its 6 Te, Ho shares edges with 3 Ho and 3 Sc. Through its 6 Te, Sc shares edges with 6 Ho. That count leaves out K.", "No moments survive from a start with parallel spins.", "The band gap is indirect, from Γ to the zone-boundary point k = (0, 1, 0). The least direct gap lies at Γ. Here k is in the reciprocal axes of the conventional cell.", "In VASP's r²SCAN, the gap with spin–orbit coupling is 1.10 eV, against 1.40 eV without it. Its band edges weren't searched for again with spin–orbit coupling, so its gap with that may be too wide."], "on_the_method": {"known_error": "On compounds with a large volume per atom in our tests, it missed measured formation enthalpies by 0.06 eV per atom and volumes by 1.7% on average. Its competing phases and elements may have used any of our builds. Put on one zero, their energies agreed within 0.13 meV per atom in nine of ten, but about one magnetic run in fifty ended in another state."}}, "run_times": {"relaxation_and_ground_state": ["The learned potential PET-OMat, first guess at the structure, which DFT may not use (12 atoms): 8 s on 4 vCPUs (Intel Xeon).", "Our DFT code, r²SCAN+rVV10 single point (12 atoms, 3×3×3 k-mesh, spin-polarised): 34 s on 4 vCPUs (Intel Xeon).", "Our DFT code, r²SCAN+rVV10 single point (12 atoms, 100 k-points): 24 s on 16 vCPUs (Intel Xeon).", "Our DFT code, r²SCAN+rVV10 relaxation (12 atoms, 3×3×3 k-mesh, 5 steps): 6 s on 16 vCPUs (AMD EPYC).", "Our DFT code, r²SCAN+rVV10 single point with band energies, 2 runs (12 atoms, 3×3×3 k-mesh): 12 s (bands at 73 k-points) and 20 s (bands at 33 k-points) on 16 vCPUs (Intel Xeon).", "Our DFT code, r²SCAN+rVV10 single point with band energies (12 atoms, 3×3×3 k-mesh, bands at 8 k-points): 22 s on 4 vCPUs (Intel Xeon)."]}}